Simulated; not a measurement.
{"formula": "HfRh3Zn2", "space_group": "P-3m1", "property": "electron–phonon coupling and superconductivity", "method": {"name": "Harmonic phonons and their coupling to the electrons by linear response in PBEsol, with spin–orbit coupling, and then the isotropic Eliashberg equations, with an assumed μ* of 0.13, the conventional value (arXiv:cond-mat/9604124), which we take at the phonons' root mean square energy", "program": "dft", "known_error": "In our tests on 11 heavy superconductors it gave 0.4 to 3.4 times the measured transition temperatures, and typically 0.8 times."}, "notes": ["The mesh of phonons stands for a supercell 13 Å wide. The electrons' smearing of 0.4 eV, with which the phonons were calculated, can hide a weak charge-density wave. For the sums over the Fermi surface, the phonons and their coupling were interpolated onto a much denser mesh.", "With an eighth of the points on the mesh for the Fermi surface, λ comes out within 1%. The full mesh's density of states is within 3% of the converged one. The phonons' own mesh wasn't refined. At q = (0.5, 0, 0) and q = (0.5, 0, 0.5) in the reciprocal axes of the cell that is given, where a distortion would double the primitive cell, the phonons are merely interpolated, so an instability there could be missed.", "A transition temperature of zero means that none was found down to 0.1 K.", "It's in PBEsol since we don't run r²SCAN's linear response with spin–orbit coupling."], "caution": "Some of these results are doubtful; see the notes after them.", "structure": {"cell": {"a": 4.357, "c": 5.284}, "sites": [["Hf", "1a", 0, 0, 0], ["Rh", "1b", 0, 0, 0.5], ["Rh", "2d", "1/3", "2/3", 0.1804], ["Zn", "2d", "1/3", "2/3", 0.6691]], "relaxed_in": "r²SCAN", "starting_structure": "a calculated one from the Alexandria database"}, "values": {"electron_phonon_coupling_lambda": 0.13, "lambda_by_the_element_that_moves": {"Hf": 0.03, "Rh": 0.07, "Zn": 0.04}, "three_lowest_branches_share_of_lambda_percent": 30, "most_strongly_coupled_share_of_the_zone_that_gives_half_of_lambda_percent": 43, "superconducting_temperature_K": 0.0, "superconducting_temperature_at_other_mu_star_K": {"0.10": 0, "0.16": 0}, "superconducting_temperature_anisotropic_K": 0.0, "sommerfeld_coefficient_with_phonon_enhancement_mJ_per_K2_per_mol_of_formula_units": 4.9, "states_of_both_spins_at_fermi_level_per_eV_per_atom": 0.3, "plasma_energy_eV": 3.9, "root_mean_square_fermi_speed_1e6_m_per_s": 0.52, "coupling_weighted_logarithmic_mean_phonon_energy_meV": 15, "coupling_weighted_root_mean_square_phonon_energy_meV": 18, "lambda_times_mean_square_phonon_energy_meV2": 41, "phonon_energy_below_which_half_of_lambda_lies_meV": 16, "highest_phonon_energy_meV": 29}, "ground_state": {"method": "r²SCAN", "program": "dft", "energy_above_hull_meV_per_atom": 4, "magnetic_order": "none"}, "notes_on_the_results": {"notes": ["The values aren't for the structure given, but for the one to which it relaxes again in PBEsol without spin–orbit coupling, where its volume is 1.4% smaller."]}, "run_times": {"this_property": ["PBEsol single point, 2 runs (6 atoms): 5 s (135 k-points) and 21 s (1,152 k-points) on 4 vCPUs (Intel Xeon).", "PBEsol relaxation (6 atoms, 525 k-points, 5 steps): 11 s on 4 vCPUs (Intel Xeon).", "PBEsol+SOC DFPT electron–phonon coupling with its ground state, Boltzmann resistivity and Eliashberg equations (6 atoms, 486 k-points, 18-point q-mesh, 9,216-point fine k- and q-mesh): 85 min on 60 vCPUs (Intel Xeon).", "Together these used 85 vCPU-hours."]}}